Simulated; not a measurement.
{"formula": "Ba2Pd6SnP", "space_group": "R-3m", "property": "electric field gradients and quadrupole couplings", "method": {"name": "r²SCAN", "program": "dft", "known_error": "In our tests on 74 crystals, 83 quadrupole couplings of various elements lay typically 10% from the measured ones, and within 25% four times in five, though small ones can be far off."}, "notes": ["The gradients are for atoms at rest. Vzz is the tensor's principal value of largest size. A coupling is the size of eQVzz/h, for the isotope's tabulated quadrupole moment Q (Stone, IAEA, INDC(NDS)-0833, 2021).", "Spin–orbit coupling is left out, which can move the gradients at and beside Sn. In our tests it moved some heavy elements' by next to nothing, and Bi's in Bi₂Se₃ by over half."], "caution": "Some of these results are doubtful; see the notes after them.", "structure": {"cell": {"a": 6.553, "c": 17.903}, "sites": [["Ba", "6c", 0, 0, 0.2819], ["Pd", "18h", 0.143, 0.857, 0.1164], ["Sn", "3a", 0, 0, 0], ["P", "3b", 0, 0, 0.5]], "relaxed_in": "r²SCAN", "starting_structure": "a calculated one from the Alexandria database"}, "values": {"sites": {"Ba": {"Vzz_1e21_V_per_m2": -1.72, "asymmetry": 0.0, "Vzz_axis": "along c", "isotope": "137Ba", "quadrupole_coupling_size_MHz": 9.81, "highest_NQR_line_MHz": 4.91}, "Pd": {"Vzz_1e21_V_per_m2": null}, "Sn": {"Vzz_1e21_V_per_m2": -21.0, "asymmetry": 0.0}, "P": {"Vzz_1e21_V_per_m2": 2.35, "asymmetry": 0.0}}}, "ground_state": {"method": "r²SCAN", "program": "dft", "energy_above_hull_meV_per_atom": 9, "magnetic_order": "none"}, "notes_on_the_results": {"notes": ["In 10²¹ V/m², Vzz comes out as −8.1 (asymmetry 0.71) at Pd. That isn't given as a value, since it's what is left of large parts that cancel, on which our codes have disagreed.", "At Sn and P, a coarser mesh of k-points may change the gradient by up to a quarter, or by 0.04 × 10²¹ V/m² where it is small."]}, "run_times": {"this_property": ["r²SCAN single point with electric field gradients, 2 runs (10 atoms): 14 s (1,024 k-points) and 18 s (2,000 k-points) on 16 vCPUs (AMD EPYC)."]}}